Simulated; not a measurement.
{"property": "adsorption energy", "adsorbate": "N2", "adsorbate_name": "nitrogen", "adsorbate_formula": "N2", "surface": "bare Rh(111)", "series": ["Adsorption of light diatomic gases on bare Rh(111), changing the molecule", "Adsorption of N2 on the close-packed faces of bare metals, changing the metal"], "definition": "The energy of the slab with one adsorbate, less those of the relaxed clean slab and the free adsorbate, so that a negative one means binding. It has no zero-point, thermal or spin–orbit term.", "method": "Plane-wave PAW DFT, with a dipole correction and Gaussian smearing of 0.2 eV, extrapolated to none. r²SCAN+rVV10 relaxed the slabs at a cutoff of 570 eV with a shifted 2×2 mesh, and their energies are single points with a Γ-centred 3×3 mesh. rev-vdW-DF2, vdW-DF2 and RPBE each relaxed the lowest structure and its references again, with no search of its own (so a looser form may be lower in it) and with the slab scaled to its own lattice, at 510 eV (570 for vdW-DF2). The free adsorbate is in a box, at Γ with 0.01 eV of smearing. The DFT code's cutoffs are the middle of a smooth edge, and its single points have its search for lower electronic states. The slab's runs have no spin, though r²SCAN+rVV10 would lower the clean one's free energy at this smearing by 0.10 eV by making it magnetic, which is probably an artefact.", "slab": "The slab was cut from the bulk crystal, with 4 atomic layers. The lowest 2 are held at the bulk's places. Its cell has 64 Rh, and one adsorbate on one side, which is 1.01 per nm².", "search": "The learned potential PET-MAD with D3 and another learned potential proposed poses from 208 starts and 24 further moves. DFT took a few steps in 9 trials, and went on to relax 4. The search was for the whole molecule, and didn't look for its reactions, whose products may lie much lower. Starts were put in contact, so a barrier may lie between the gas and a structure here.", "known_errors": "Against 16 measured energies of NH₃ and small organic molecules on Cu, Ag, Au and Pt, r²SCAN+rVV10 failed our check. It missed them by 0.22 eV on average (31% of their mean), always binding too strongly, and changes between like cases by 0.22 eV (42%). The other methods' errors in the energies were 11% in rev-vdW-DF2, 34% in vdW-DF2 and 55% in RPBE (4 cases). Against the RPA on its own structures, on Cu, Ru, Mo and TiN, r²SCAN+rVV10 bound molecules more strongly by 0.42 eV on average (44%, in 38 cases), and atoms and radicals by 0.45 eV (12%, in 17). rev-vdW-DF2 did so by 21% and 13%. In 70 random cases, two searches that were at least as thorough as this one differed by over 0.05 eV in five (by up to 1.2 eV, or about 50%), and in a sixth only one of them found a minimum with the molecule whole. So a lower structure is missed in a few per cent or more. In 25 cases, 1.3 to 2 times the area moved the energy by 0.02 eV on average (1%), and 0.19 at most. On ten metallic faces two more held layers moved CO's and O's energies by 0.06 eV on average (2%), and by 0.13 at most.", "adsorption_energy_eV": {"r²SCAN+rVV10": -0.75, "rev-vdW-DF2": -0.64, "vdW-DF2": -0.39, "RPBE": -0.25}, "agreement": "The 4 functionals agree on the sign. They span 0.50 eV, or 67% of r²SCAN+rVV10's value.", "log10_of_the_desorption_rate_per_s": {"about": "Only an estimate, which takes the binding energy for the barrier. Its prefactor of 1e15 per second is assumed, and could be off by two or three powers of ten. Each 0.1 eV of error in the energy is about another, and r²SCAN+rVV10 mostly binds too strongly, so the true rate is probably higher, and may lie outside the range. A reaction may come first.", "150 °C": {"r²SCAN+rVV10": 6, "range_over_the_functionals": [6, 12]}, "300 °C": {"r²SCAN+rVV10": 8, "range_over_the_functionals": [8, 13]}}, "in_r²SCAN+rVV10": {"geometry": {"about": "A bond here is a distance within 0.4 Å of the sum of two covalent radii, or 0.3 Å with H.", "binding": "1 of its N is bonded to 1 Rh of the surface.", "bonds_to_the_surface": {"adsorbate N to surface Rh": {"ang": [1.92], "bond_index_ICOBI": [0.55]}}, "height_of_its_lowest_N_over_the_outermost_Rh_ang": 2.09, "its_most_changed_bonds_free_and_adsorbed_ang": {"N–N": [[1.092, 1.109]]}, "largest_move_in_the_slab_but_for_H_ang": {"Rh": 0.18}, "shortest_distance_to_its_periodic_images_ang": 10.71}, "parts_of_the_energy_eV": {"straining_the_slab": 0.13, "straining_the_adsorbate": 0.02, "joining_the_two_in_those_shapes": -0.9}, "rVV10's_term_within_the_whole_eV": -0.15, "bader_charges_e": {"net_on_the_adsorbate's_atoms": -0.18, "at_its_closest_bonds_before_and_after": {"adsorbate N": [0.0, -0.26], "surface Rh": [-0.06, 0.15]}}, "dipole_of_the_free_adsorbate_debye": 0.0, "work_function_clean_and_covered_eV": [5.23, 5.24], "d_band_centre_of_the_clean_site_from_the_fermi_level_eV": {"Rh": -1.91}, "vibrations": {"about": "Harmonic and unscaled. The slab is fixed. Modes against the surface are rough, and those under 100 cm⁻¹ aren't listed.", "free_per_cm": [2430], "adsorbed_per_cm": [2233, 348, 342, 341], "change_of_zero_point_energy_on_adsorption_eV": 0.06}, "structure": {"about": "In Å, from the slab's nearest atom, with z along the outward normal.", "cell_ang": [[10.714, 0.0, 0.0], [-5.357, 9.279, 0.0], [0.0, 0.0, 23.0]], "adsorbate": ["N -0.01 0.01 1.92", "N -0.02 0.01 3.03"], "nearest_atoms_of_the_slab": ["Rh 0.00 0.00 0.00", "Rh -1.35 2.34 -0.18", "Rh -2.71 0.00 -0.18", "Rh 1.35 2.34 -0.18", "Rh -1.35 -2.33 -0.18", "Rh 1.35 -2.34 -0.18", "Rh 2.70 0.00 -0.18", "Rh -1.33 0.77 -2.31", "Rh 1.33 0.77 -2.31", "Rh 0.00 -1.54 -2.31"]}}, "as_the_other_functionals_relaxed_it": {"rev-vdW-DF2": {"lattice_longer_by_percent": 0.6, "bond_from_its_N_to_Rh_ang": 1.93}, "vdW-DF2": {"lattice_longer_by_percent": 4.3, "bond_from_its_N_to_Rh_ang": 2.0}, "RPBE": {"lattice_longer_by_percent": 1.7, "bond_from_its_N_to_Rh_ang": 1.94}}, "orbital_levels_from_the_vacuum_eV": {"about": "An empty level within 1.2 eV of the vacuum is left out.", "r²SCAN+rVV10": {"free_adsorbate": {"highest_filled": -10.7, "lowest_empty": -1.54}}}, "runs_below": "They are those on the slab with its adsorbate, and any that ran out of memory. The references' had like inputs, and are left out with their warnings. The first steps were stopped after six on purpose, which the DFT code can call a failure.", "run_times": ["relaxations with a learned potential, and not DFT (66 atoms): 5 s on one shared H100.", "search for poses with the learned potential PET-MAD-S 1.6.0 and D3 (66 atoms): 311 s on 16 vCPUs (Intel Xeon).", "r²SCAN+rVV10 first steps from several poses in the DFT code, 3 runs (66 atoms): 271 to 1,158 s each on 8 vCPUs (AMD EPYC, Intel Xeon).", "r²SCAN+rVV10 relaxation, 3 runs (66 atoms): 112 to 415 s each on 8 vCPUs (AMD EPYC, Intel Xeon).", "r²SCAN+rVV10 forces at displaced structures, for vibrations, in the DFT code (66 atoms): 635 s on 8 vCPUs (AMD EPYC).", "r²SCAN+rVV10 single point (66 atoms): 507 s on 8 vCPUs (AMD EPYC).", "rev-vdW-DF2 relaxation (66 atoms): 124 s on 8 vCPUs (Intel Xeon).", "rev-vdW-DF2 single point (66 atoms): 73 s on 8 vCPUs (AMD EPYC).", "vdW-DF2 relaxation (66 atoms): 265 s on 8 vCPUs (Intel Xeon).", "vdW-DF2 single point (66 atoms): 234 s on 8 vCPUs (Intel Xeon).", "RPBE relaxation (66 atoms): 43 s on 8 vCPUs (AMD EPYC).", "RPBE single point (66 atoms): 65 s on 8 vCPUs (AMD EPYC)."]}